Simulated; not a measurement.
{"material": "Im-3m Nb(110) on P6₃/mmc Nb₄AlC₃(0001)", "family": "joints between two conductors", "design": {"substrate": "Nb4AlC3", "film": "Nb", "fit": 1}, "method": "One abrupt interface between two stoichiometric slabs in vacuum, at 0 K, with the film strained to the substrate. Indices are on the axes of each space group's standard setting. Each crystal was relaxed beforehand in r²SCAN+rVV10 in VASP. The learned potential PET-MAD ranked its faces and endings, and with D3 chose the arrangement, and but for magnetic metals and some other magnets set the film's thinning and inner displacements and each slab's far face, which DFT holds as they are. r²SCAN+rVV10 in our DFT code (PAW, 480 eV, dipole correction) relaxed up to 6 Å on each side of the interface, and the same atoms of each slab alone, for up to three pairs of endings. The values are those of the pair with the highest work of separation less the cost of its two cuts, which is the potential's less what the bare slabs gain in DFT.", "check_against_measurements": {"summary": "The works were compared with published values for 30 pairs. The 6 pairs of solid elements, whose values rest on estimated surface energies, were 0.27 J/m² off (root mean square), but the 24 of a metal on a carbide, nitride or boride, mostly measured as liquid drops and then raised by 28% (the median by which the solid metals' calculated surface energies exceed their liquids' measured surface tensions), were 1.3 J/m² too high on average, and their differences hardly beat predicting none (1.15 against 1.26 J/m²). The work functions of 41 faces, nearly all of elements, were 0.31 eV off, and 0.11 eV too low on average. Works between other compounds, and the distance, are unchecked. About a fifth of the library was added after this comparison: most of its magnets, ordered alloys and semimetals, every crystal of over 24 atoms, and those with Pr, Nd or a noble gas.", "properties": {"work of separation": {"bar": "missed, with an error in a change of 1.18 J/m², against a bar of 0.45 and 1.44 for predicting no change", "least_change_taken_as_resolved": "1.45 J/m²"}, "contact potential": {"bar": "missed, with an error in a change of 0.41 eV, against a bar of 0.30 and 0.82 for predicting no change", "least_change_taken_as_resolved": "0.45 eV"}}}, "warnings": ["Nothing tests how far the two crystals would react in time, or whether this interface could be grown. Other faces, endings or oxygen contents can give very different values."], "substrate": {"formula": "Nb4AlC3", "space_group": "P6_3/mmc", "lattice_lengths_A": [3.135, 3.135, 24.262], "face": "(0001)", "cells_in_the_ending": 1, "outer_planes_before_relaxing": "Nb, C at 1.2 Å, Nb at 2.5 Å", "on_the_relaxed_bare_face": "each element's outermost atom lies at a depth of 0.0 Å for Nb, 1.1 Å for C and 9.8 Å for Al", "bare_work_function_eV": 4.58}, "film": {"formula": "Nb", "space_group": "Im-3m", "lattice_lengths_A": [3.294, 3.294, 3.294], "face": "(110)", "cells_in_the_ending": 1, "outer_planes_before_relaxing": "Nb, Nb at 2.3 Å", "note": "The lattice lengths are the unstrained crystal's, and the bare levels the strained film's.", "bare_work_function_eV": 4.67}, "fit": "10 cells of Nb(110) on 9 of Nb₄AlC₃(0001), with [1-13] along [1-100], in 76.6 Å² and 122 atoms; the film is strained by +0.9% and −1.1% in the plane and +0.2% along its normal", "values": {"work_of_separation_J_per_m2": 4.85, "shortest_distance_across_A": 2.9, "contact_potential_eV": 0.09}, "standard_errors": {}, "definitions": {"work_of_separation_J_per_m2": "The energy to part the interface into two relaxed slabs, with the film still strained.", "shortest_distance_across_A": "The shortest distance between an atom of the substrate and one of the film.", "contact_potential_eV": "The film's work function less the substrate's, on the bare faces that join."}, "search": ["the learned potential PET-MAD, with D3's dispersion, relaxed 32 placings of 2 pairs of endings, and has a work of separation of 5.27 J/m² for this one", "Nb₄AlC₃ ends, before relaxing and in one cell of its face, in Nb, C at 1.2 Å, Nb at 2.5 Å"], "other_endings": ["in the same DFT with Nb₄AlC₃ ending in Al, Nb at 2.3 Å, which ranks 0.46 J/m² behind: contact potential +0.40 eV and work of separation 4.38 J/m², with a bare work function of 4.28 eV for Nb₄AlC₃ and Nb–Al nearest across (its joined cell's furthest atom, of Al, moved 0.61 Å)"], "bonding": "shortest distance across 2.90 Å (Nb–Nb, the film's atom first); contacts within 1.17 times their covalent radii and 0.7 Å of both atoms' shortest: Nb–Nb 37.9 per nm² at 2.90–3.57 Å", "structure": {"cell_A": [[0.0, 5.43, 0.0], [-14.109, -2.715, 0.0], [0.0, 0.0, 34.56]], "symbols": "Al Nb C Nb C Nb C Nb Al Nb C Nb C Nb C Nb Al Nb C Nb C Nb C Nb Al Nb C Nb C Nb C Nb Al Nb C Nb C Nb C Nb Al Nb C Nb C Nb C Nb Al Nb C Nb C Nb C Nb Al Nb C Nb C Nb C Nb Al Nb C Nb C Nb C Nb Nb Nb Nb Nb Nb Nb Nb Nb Nb Nb Nb Nb Nb Nb Nb Nb Nb Nb Nb Nb Nb Nb Nb Nb Nb Nb Nb Nb Nb Nb Nb Nb Nb Nb Nb Nb Nb Nb Nb Nb Nb Nb Nb Nb Nb Nb Nb Nb Nb Nb", "substrate_atoms": 72, "positions_from_the_learned_potential_A": [[-10.97, 0.9, 6.51], [-12.54, 0.0, 8.72], [-12.54, 1.81, 9.89], [-10.98, 0.91, 11.19], [-12.54, -0.01, 12.52], [-12.54, 1.79, 13.85], [-10.98, 0.87, 15.16], [-12.55, -0.02, 16.35], [-7.83, 0.9, 6.51], [-9.41, 0.0, 8.72], [-9.41, 1.81, 9.89], [-7.84, 0.91, 11.19], [-9.41, -0.01, 12.52], [-9.41, 1.8, 13.86], [-7.84, 0.88, 15.17], [-9.42, -0.07, 16.35], [-9.4, 3.62, 6.51], [-10.98, 2.72, 8.72], [-10.98, -0.91, 9.89], [-9.41, -1.81, 11.19], [-10.97, 2.7, 12.52], [-10.98, -0.92, 13.86], [-9.41, 3.58, 15.16], [-10.99, 2.66, 16.36], [-4.7, 0.9, 6.51], [-6.27, 0.0, 8.72], [-6.27, 1.81, 9.89], [-4.71, 0.91, 11.19], [-6.28, 0.01, 12.53], [-6.28, 1.84, 13.85], [-4.7, 0.95, 15.19], [-6.24, 0.02, 16.36], [-6.27, 3.62, 6.51], [-7.84, 2.72, 8.72], [-7.84, -0.91, 9.89], [-6.27, 3.62, 11.19], [-7.84, 2.71, 12.52], [-7.85, -0.9, 13.86], [-6.28, 3.63, 15.19], [-7.84, 2.68, 16.35], [-1.56, 0.9, 6.51], [-3.14, 0.0, 8.72], [-3.14, 1.81, 9.89], [-1.57, 0.91, 11.19], [-3.14, 0.01, 12.53], [-3.15, 1.83, 13.84], [-1.56, 0.93, 15.16], [-3.1, 0.06, 16.36], [-3.13, 3.62, 6.51], [-4.71, 2.72, 8.72], [-4.7, -0.91, 9.89], [-3.14, 3.62, 11.19], [-4.71, 2.73, 12.53], [-4.72, -0.88, 13.85], [-3.13, 3.66, 15.17], [-4.67, 2.78, 16.36], [-12.54, -1.81, 6.51], [-0.0, 0.0, 8.72], [-0.0, 1.81, 9.89], [-12.54, -1.81, 11.19], [-14.11, 2.71, 12.52], [-0.0, 1.8, 13.84], [-12.54, -1.83, 15.16], [-14.1, -2.71, 16.35], [-14.1, 0.9, 6.51], [-1.57, 2.72, 8.72], [-1.57, 4.53, 9.89], [-0.0, 3.62, 11.19], [-1.57, 2.72, 12.52], [-1.57, 4.53, 13.84], [-14.11, 0.91, 15.16], [-1.55, 2.75, 16.35], [-13.28, 1.27, 28.05], [-13.99, -2.67, 25.82], [-13.29, 1.27, 23.47], [-13.99, -2.67, 21.12], [-13.28, 1.35, 18.79], [-2.0, 4.53, 28.05], [-2.7, 0.59, 25.82], [-2.0, 4.53, 23.47], [-2.7, 0.53, 21.12], [-1.99, 4.38, 18.79], [-0.59, 1.54, 28.05], [-1.29, 3.04, 25.82], [-0.59, 1.54, 23.47], [-1.29, 3.0, 21.12], [-0.58, 1.5, 18.79], [-6.23, 2.63, 28.05], [-6.94, -1.31, 25.82], [-6.23, 2.63, 23.47], [-6.93, -1.33, 21.17], [-6.27, 2.5, 18.82], [-4.82, -0.36, 28.05], [-5.52, 1.13, 25.82], [-4.82, -0.36, 23.47], [-5.53, 1.08, 21.15], [-4.83, -0.57, 18.82], [-3.41, 2.08, 28.05], [-4.11, 3.58, 25.82], [-3.41, 2.08, 23.47], [-4.11, 3.51, 21.13], [-3.41, 1.88, 18.81], [-9.05, 3.17, 28.05], [-9.76, -0.77, 25.82], [-9.05, 3.17, 23.47], [-9.76, -0.72, 21.16], [-9.1, 3.32, 18.87], [-7.64, 0.18, 28.05], [-8.35, 1.68, 25.82], [-7.64, 0.18, 23.47], [-8.34, 1.7, 21.17], [-7.69, 0.2, 18.84], [-11.87, -1.72, 28.05], [-12.58, -0.22, 25.82], [-11.88, -1.72, 23.47], [-12.59, -0.19, 21.13], [-11.88, -1.56, 18.81], [-10.46, 0.72, 28.05], [-11.17, 2.22, 25.82], [-10.46, 0.73, 23.47], [-11.18, 2.27, 21.14], [-10.49, 0.92, 18.84]], "relaxed_positions_A": [[-10.97, 0.9, 6.51], [-12.54, 0.0, 8.72], [-12.54, 1.81, 9.89], [-10.98, 0.91, 11.19], [-12.54, -0.0, 12.51], [-12.55, 1.79, 13.86], [-10.98, 0.88, 15.15], [-12.57, -0.02, 16.34], [-7.83, 0.9, 6.51], [-9.41, 0.0, 8.72], [-9.41, 1.81, 9.89], [-7.84, 0.91, 11.19], [-9.41, -0.01, 12.51], [-9.41, 1.79, 13.87], [-7.85, 0.88, 15.16], [-9.43, -0.06, 16.34], [-9.4, 3.62, 6.51], [-10.98, 2.72, 8.72], [-10.98, -0.91, 9.89], [-9.41, -1.81, 11.19], [-10.98, 2.71, 12.51], [-10.98, -0.92, 13.86], [-9.42, 3.58, 15.16], [-11.01, 2.67, 16.34], [-4.7, 0.9, 6.51], [-6.27, 0.0, 8.72], [-6.27, 1.81, 9.89], [-4.71, 0.91, 11.19], [-6.28, 0.0, 12.52], [-6.28, 1.82, 13.86], [-4.71, 0.93, 15.16], [-6.26, 0.0, 16.35], [-6.27, 3.62, 6.51], [-7.84, 2.72, 8.72], [-7.84, -0.91, 9.89], [-6.27, 3.62, 11.19], [-7.84, 2.71, 12.52], [-7.85, -0.91, 13.87], [-6.28, 3.62, 15.16], [-7.84, 2.68, 16.35], [-1.56, 0.9, 6.51], [-3.14, 0.0, 8.72], [-3.14, 1.81, 9.89], [-1.57, 0.91, 11.19], [-3.14, 0.01, 12.52], [-3.14, 1.82, 13.86], [-1.57, 0.93, 15.15], [-3.11, 0.05, 16.35], [-3.13, 3.62, 6.51], [-4.71, 2.72, 8.72], [-4.7, -0.91, 9.89], [-3.14, 3.62, 11.19], [-4.71, 2.72, 12.52], [-4.71, -0.89, 13.86], [-3.14, 3.65, 15.16], [-4.68, 2.75, 16.35], [-12.54, -1.81, 6.51], [-0.0, 0.0, 8.72], [-0.0, 1.81, 9.89], [-12.54, -1.81, 11.19], [-14.11, 2.72, 12.51], [-0.01, 1.8, 13.85], [-12.55, -1.82, 15.14], [-14.11, -2.71, 16.34], [-14.1, 0.9, 6.51], [-1.57, 2.72, 8.72], [-1.57, 4.53, 9.89], [-0.0, 3.62, 11.19], [-1.57, 2.72, 12.52], [-1.57, 4.53, 13.85], [-14.11, 0.91, 15.14], [-1.55, 2.75, 16.35], [-13.31, 1.27, 28.06], [-14.01, -2.66, 25.83], [-13.31, 1.27, 23.49], [-14.02, -2.66, 21.12], [-13.32, 1.33, 18.82], [-2.02, 4.53, 28.06], [-2.73, 0.6, 25.83], [-2.02, 4.53, 23.49], [-2.75, 0.54, 21.15], [-2.02, 4.41, 18.84], [-0.61, 1.54, 28.06], [-1.31, 3.04, 25.83], [-0.61, 1.55, 23.49], [-1.33, 3.02, 21.13], [-0.61, 1.5, 18.82], [-6.25, 2.63, 28.06], [-6.96, -1.3, 25.83], [-6.25, 2.63, 23.49], [-6.96, -1.31, 21.19], [-6.28, 2.57, 18.83], [-4.84, -0.36, 28.06], [-5.55, 1.14, 25.83], [-4.84, -0.35, 23.49], [-5.57, 1.09, 21.18], [-4.83, -0.46, 18.84], [-3.43, 2.09, 28.06], [-4.14, 3.58, 25.83], [-3.43, 2.09, 23.49], [-4.17, 3.51, 21.17], [-3.42, 1.95, 18.85], [-9.07, 3.17, 28.06], [-9.78, -0.76, 25.83], [-9.08, 3.18, 23.49], [-9.76, -0.7, 21.17], [-9.14, 3.26, 18.88], [-7.66, 0.19, 28.06], [-8.37, 1.68, 25.83], [-7.67, 0.19, 23.49], [-8.35, 1.72, 21.2], [-7.72, 0.18, 18.84], [-11.9, -1.71, 28.06], [-12.6, -0.22, 25.83], [-11.9, -1.71, 23.49], [-12.61, -0.2, 21.13], [-11.92, -1.58, 18.83], [-10.48, 0.73, 28.06], [-11.19, 2.23, 25.83], [-10.49, 0.73, 23.49], [-11.18, 2.27, 21.15], [-10.52, 0.88, 18.86]], "largest_force_eV_per_A": 0.009}, "run_times": ["structure search with the learned potential PET-MAD and D3 (122 atoms): 147 s on 16 vCPUs (AMD EPYC).", "r²SCAN+rVV10 relaxation of a slab in our DFT code, 5 runs (50 to 122 atoms): 39 to 591 s each on 16 vCPUs (AMD EPYC, Intel Xeon).", "r²SCAN+rVV10 single point of a slab in our DFT code, 5 runs (50 to 122 atoms): 35 to 182 s each on 16 vCPUs (AMD EPYC)."]}